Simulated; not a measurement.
{"formula": "NaF", "space_group": "Fm-3m", "property": "the elastic constants, and the bulk, shear and Young's moduli", "method": {"name": "small strains, starting from the crystal as relaxed in r²SCAN", "program": "our DFT code", "run_in": "r²SCAN", "as_run": ["Our DFT code strained the relaxed crystal, in r²SCAN."], "in_general": "The cell is strained slightly along each independent direction, its atoms are relaxed, and the elastic constants are read from the stresses, in the ground state's own method and magnetic order. The moduli are Hill's means for a dense polycrystal at 0 K. They say how a perfect crystal gives at first, and nothing of when it yields or breaks. Our DFT code, VASP or ABINIT gives the forces and stresses, and our own scripts fit the constants to them. Outside our DFT code they also relax the atoms, and they correct VASP's stress for its cutoff."}, "notes": ["Our DFT code strained the relaxed crystal, in r²SCAN."], "values": {"bulk_modulus_in_GPa": 55, "shear_modulus_in_GPa": 36, "Young's_modulus_in_GPa": 88}, "structure": {"cell": {"a": 4.594}, "sites": [["Na", "4a", 0, 0, 0], ["F", "4b", 0.5, 0.5, 0.5]], "relaxed_in": "r²SCAN", "starting_structure": "a measured one from the Crystallography Open Database"}, "notes_on_the_results": {"notes": ["Elastic constants in GPa (atoms relaxed under strains of about 1%): C₁₁ = 119, C₁₂ = 22.3, C₄₄ = 28.9.", "A polycrystal, by Hill's mean: bulk modulus 54.5 GPa, shear modulus 35.5 GPa, Young's modulus 87.6 GPa, Poisson's ratio 0.23."]}, "run_times": {"this_calculation": ["Our DFT code, r²SCAN relaxation in a fixed cell for the elastic constants, 2 runs (2 atoms, 9×9×9 k-mesh, 1 step): 3 to 4 s each on 4 vCPUs."]}}